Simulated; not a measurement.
{"formula": "CaAl11", "space_group": "I4_1/amd", "property": "plasma frequency and Fermi velocity", "method": {"name": "r²SCAN", "program": "The DFT code and BoltzTraP2 26.3.1", "known_error": "In our tests on 28 metals, its plasma frequencies missed the measured ones by 13% in the median and were mostly too high, most of all in the magnets Fe and FeSn, at 1.7 and 2.6 times the measured."}, "notes": ["BoltzTraP2 interpolated the bands from 6736 irreducible k-points. The sums over the Fermi surface are at 300 K, without spin–orbit coupling. The plasma frequency is Drude's, unscreened. All electrons are taken to have one mean free path λ, which isn't calculated. Correlations that make electrons heavier are left out."], "structure": {"origin_choice": 2, "cell": {"a": 10.948, "c": 7.256}, "sites": [["Ca", "4a", 0, 0.75, 0.125], ["Al", "4b", 0, 0.25, 0.375], ["Al", "8d", 0, 0, 0.5], ["Al", "32i", 0.1227, 0.0435, 0.1796]], "relaxed_in": "r²SCAN", "starting_structure": "a calculated one from the Alexandria database"}, "values": {"plasma_frequency_eV": 5.96, "rms_fermi_velocity_1e5_m_per_s": 7.68, "resistivity_times_mean_free_path_1e-16_ohm_m2": 11.4, "lowest_plasma_frequency_eV": 5.51, "highest_plasma_frequency_eV": 6.78, "resistivity_times_mean_free_path_along_best_axis_1e-16_ohm_m2": 9.19, "resistivity_times_mean_free_path_along_worst_axis_1e-16_ohm_m2": 13.0}, "ground_state": {"method": "r²SCAN", "program": "dft", "energy_above_hull_meV_per_atom": 52, "magnetic_order": "none"}, "notes_on_the_results": {"notes": ["The plasma frequency is 5.51 eV in the ab plane and 6.78 along c, with a root mean square of 5.96. On their own k-mesh, these sums have 0.42 states per eV and atom at the Fermi level.", "The resistivity times λ is 13.0 × 10⁻¹⁶ Ω m² in the ab plane and 9.19 along c, with a harmonic mean of 11.4."]}, "run_times": {"this_property": ["r²SCAN single point with band energies, 18 runs (24 atoms, 108 k-points): from 8 s (bands at 29 k-points) to 95 s (bands at 1,347 k-points) on 16 vCPUs, summing to 14 min.", "BoltzTraP2, band interpolation and Boltzmann transport, 6 runs (24 atoms, 11 bands): from 4 s (29 irreducible k-points) to 54 s (2,376 irreducible k-points) on 4 vCPUs (AMD EPYC), summing to 91 s.", "BoltzTraP2, band interpolation and Boltzmann transport (24 atoms, 11 bands, 6,736 irreducible k-points): 3.6 min on 32 vCPUs (Intel Xeon).", "Together these used 5.8 vCPU-hours."]}}